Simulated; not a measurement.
{"formula": "HfSiO4", "space_group": "I4_1/amd", "property": "point defect", "of": {"defect": "interstitial O"}, "method": {"name": "HSE06 supercell at one k-point, with the atoms relaxed from where r²SCAN left them after a search in PBEsol, and corrected for its size, with r²SCAN's changes of energy in a larger supercell of 252 atoms", "program": "VASP 6.6.1, with our DFT code for the band gap and the permittivities, and pydefect 0.10.1 for the correction", "known_error": "This sort of defect wasn't checked systematically, but donors' levels deeper than 0.1 eV were 0.3 eV from measured ones on average, and anion vacancies' 0.5 eV; those tests had no larger supercell and no relaxation in the hybrid."}, "notes": ["Each charge's spin was chosen in PBEsol, at a k-point that splits degenerate levels, so a higher one may be the true one. Only its likeliest places were calculated, so a lower one may have been missed. Only the nearest neighbours are listed, so longer bonds may be left out.", "The remaining notes are on the crystal's structure and ground state.", "The gap in r²SCAN is typically 20 to 30% too narrow, by our tests."], "caution": "Some of these results are doubtful; see the notes after them.", "structure": {"origin_choice": 2, "cell": {"a": 6.582, "c": 5.971}, "sites": [["Hf", "4a", 0, 0.75, 0.125], ["Si", "4b", 0, 0.25, 0.375], ["O", "16h", 0, 0.0654, 0.1949]], "relaxed_in": "r²SCAN", "starting_structure": "a measured one from the Crystallography Open Database"}, "values": {"host_band_gap_eV": 7.23, "stable_charges": [1, 0, -2], "further_charges_may_be_stable": true, "transition_levels": [{"charges": "+1/0", "above_valence_band_eV": 1.02, "below_conduction_band_eV": 6.21}, {"charges": "0/-2", "above_valence_band_eV": 3.22, "below_conduction_band_eV": 4.02}]}, "ground_state": {"method": "r²SCAN", "program": "our DFT code", "energy_above_hull_meV_per_atom": 0, "magnetic_order": "none"}, "notes_on_the_results": {"notes": ["Charges from +2 to −2 were calculated, in a supercell of 96 atoms whose images lie 11.1 Å apart. There, at one mean-value k-point, away from Γ, VASP relaxed 24 defect structures with PBEsol, and then, with r²SCAN, the best at each charge that the defect held. A relaxation stops, often at its first step in the second functional, once it is predicted to gain under 4 meV more in the first or 8 meV in the second, and that gain is counted. One that runs out of steps may have up to 50 meV left. The size correction (after Kumagai and Oba) uses a static permittivity of 11.6.", "VASP then relaxed the perfect cell and five of the defect's structures in HSE06, on the same lattice. The perfect cell's atoms moved by up to 0.01 Å, which gained 0.01 eV, and the defect's structures were given the same moves beforehand. The valence-band top is the perfect cell's highest level, moved by r²SCAN's step from its k-point to the true top. The gap of 7.23 eV is HSE06's by our DFT code on r²SCAN's structure, less the 0.01 eV by which relaxing narrowed it at the cell's k-point. These values leave out spin–orbit coupling, which hardly changes the ground state's gap.", "The study in r²SCAN has these doubts. At a charge of +2, but for the move of the valence-band top to HSE06's, holes are bound hardly more deeply than in the perfect crystal, if at all, and may lie on the host. So that charge isn't counted. Whether a charge more positive than +1 is stable isn't known, since that turns on an energy that this method can't give. The hybrid started only from its structures, so a level beside a charge of +2 isn't settled here either.", "With r²SCAN, VASP also relaxed the states that are stable or nearly so in a larger supercell, of 252 atoms whose images lie 14.5 Å apart, and corrected them likewise. That changed their energies by −0.03 eV at +2, −0.04 eV at +1, −0.02 eV at 0, 0.00 eV at −1 and +0.05 eV at −2. HSE06 wasn't run in that cell, and its energies at those charges are given the same changes.", "As the Fermi level rises through the gap, the defect's charge goes from +1 to 0, then −2. (+1/0) lies 1.02 eV above the valence-band top and 6.21 eV below the conduction-band bottom. (0/−2) lies 3.22 eV above the valence-band top and 4.02 eV below the conduction-band bottom. It takes more than one electron at once (negative U), and there the charge −1 lies 0.13 eV higher.", "Counting from the valence-band top, the study from r²SCAN's energies, in HSE06's gap of 7.24 eV on r²SCAN's structure, has (+2/+1) at 0.18 eV; (+1/0) at 0.94 eV; (0/−1) at 3.14 eV; (−1/−2) at 3.14 eV. Not all of that study's levels are settled.", "At a charge of −2, it has 2 Si at 1.74 to 1.79 Å and 1 Hf at 2.23 Å, and 2 O atoms have moved 0.6 to 0.7 Å away from it. At a charge of 0, it has 1 O at 1.48 Å and 1 Si at 1.70 Å, and one O atom has moved 0.7 Å away from it. At a charge of +1, with one unpaired electron and 84% of the atoms' spin on two O, it has 1 O at 1.29 Å.", "The defect's own relaxation in HSE06 gained 0.24 eV at +2, 0.06 eV at +1, 0.05 eV at 0, 0.01 eV at −1 and 0.03 eV at −2.", "The following capture's numbers are only for information, and aren't settled, since one of its two states isn't counted as stable. At a charge of 0 the defect can capture an electron from the conduction-band bottom, which frees 3.89 eV. The atoms then move, by 3.2 amu^½ Å in mass-weighted distance, and give 3.96 eV to phonons, which is more than that, so it gives off no light. Of that relaxation, 0.33 eV is the correction for the cell's size, mostly for the ions' polarisation beyond it. The motion and its forces are only those within the cell. By the forces that set off that motion, the phonons' mean energy is 70 meV, and so the Huang–Rhys factor is 56. The two states' parabolas cross 0.00 eV up, which is the classical barrier to capture without light. Any error in HSE06's gap passes into these energies. This capture is at the level (0/−1), 3.35 eV above the valence-band top and 3.89 eV below the conduction-band bottom. That isn't among the levels above, since the state at a charge of −1 misses being stable by 0.13 eV where it comes nearest. In that state, with one unpaired electron and 88% of the atoms' spin on two O, it has 1 Si at 1.68 Å, 1 O at 1.92 Å and 1 Hf at 2.13 Å, and one O atom has moved 0.9 Å away from it.", "HSE06 often makes so wide a gap too narrow, by a few tenths of an eV or, in the widest, by over 2 eV, so levels may lie further from one edge or both than is given, and one just inside the true gap may be missed."]}, "run_times": {"this_property": ["Our DFT code, r²SCAN single point (12 atoms, 4×4×4 k-mesh): 4 s on 4 vCPUs (AMD EPYC 9R45).", "Our DFT code, HSE06 single point with band energies (12 atoms, 45 k-points, bands at 6 k-points): 41 s on 16 vCPUs (AMD EPYC).", "Our DFT code, r²SCAN single point with band energies (12 atoms, 192 k-points, bands at 4 k-points): 10 s on 4 vCPUs (AMD EPYC).", "Our DFT code, r²SCAN DFPT Γ-point phonons, permittivity and Born charges with their ground state (12 atoms, 4×4×4 k-mesh, further k-points of its own for the field's response): 31 s on 4 vCPUs (AMD EPYC 9R45).", "pydefect, finite-size charge corrections, 31 runs: 1 to 4 s each on 4 vCPUs, summing to 79 s.", "Its runs, timed or not, include those on the perfect crystal, and the semilocal search for the defect's structures."]}}